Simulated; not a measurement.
{"formula": "C25H24AgN8O3P", "space_group": "P1", "property": "electric field gradients and quadrupole couplings", "method": {"name": "r²SCAN+rVV10", "program": "dft", "known_error": "In our tests on 74 crystals, 83 quadrupole couplings of various elements lay typically 10% from the measured ones, and within 25% four times in five, though small ones can be far off."}, "notes": ["The gradients are for atoms at rest. Vzz is the tensor's principal value of largest size. A coupling is the size of eQVzz/h, for the isotope's tabulated quadrupole moment Q (Stone, IAEA, INDC(NDS)-0833, 2021). A site's number counts its element's sites in the structure's order.", "Our tests had no ²H, and no ¹⁴N in a molecule. Where water or a CH₃, NH₃ or NH₄ group turns, a measured coupling is an average, and can be far smaller.", "The remaining notes are on the crystal's structure and ground state.", "r²SCAN+rVV10 puts Cu's and Ag's filled d levels too high, so such a compound's gap is typically 0.6 to 1.1 eV too narrow, and can close."], "caution": "Some of these results are doubtful; see the notes after them.", "structure": {"cell": {"a": 8.112, "b": 8.931, "c": 10.357, "alpha": 75.56, "beta": 67.96, "gamma": 66.97}, "sites": [["Ag", "1a", -0.0044, -0.0025, -0.0022], ["C", "1a", 0.0219, 0.7879, 0.4612], ["C", "1a", 0.036, 0.1905, 0.3606], ["C", "1a", 0.0507, 0.3324, 0.3808], ["C", "1a", 0.0782, 0.8417, 0.3175], ["C", "1a", 0.1398, 0.6488, 0.5181], ["C", "1a", 0.1786, 0.634, 0.8676], ["C", "1a", 0.255, 0.755, 0.2325], ["C", "1a", 0.315, 0.5624, 0.4326], ["C", "1a", 0.3586, 0.1437, 0.9766], ["C", "1a", 0.3474, 0.0055, 0.5491], ["C", "1a", 0.3727, 0.616, 0.2898], ["C", "1a", 0.3788, 0.7528, 0.8142], ["C", "1a", 0.4369, 0.2122, 0.0425], ["C", "1a", 0.4312, 0.1058, 0.5654], ["C", "1a", 0.4337, 0.9146, 0.4358], ["C", "1a", 0.6026, 0.1138, 0.4691], ["C", "1a", 0.6038, 0.9236, 0.3385], ["C", "1a", 0.6471, 0.5532, 0.6591], ["C", "1a", 0.6902, 0.0222, 0.3558], ["C", "1a", 0.8073, 0.1316, 0.7449], ["C", "1a", 0.8446, 0.3296, 0.7954], ["C", "1a", 0.8813, 0.3457, 0.1874], ["C", "1a", 0.8919, 0.4882, 0.2098], ["C", "1a", 0.952, 0.1959, 0.2636], ["C", "1a", 0.9779, 0.4814, 0.3061], ["P", "1a", 0.923, 0.0158, 0.2355], ["O", "1a", 0.6763, 0.6232, 0.9706], ["O", "1a", 0.7288, 0.837, 0.9886], ["O", "1a", 0.7701, 0.7816, 0.7832], ["N", "1a", 0.2007, 0.7691, 0.8874], ["N", "1a", 0.2951, 0.0879, 0.9252], ["N", "1a", 0.3304, 0.5373, 0.7855], ["N", "1a", 0.4573, 0.6154, 0.7526], ["N", "1a", 0.724, 0.7479, 0.9149], ["N", "1a", 0.7149, 0.2609, 0.6752], ["N", "1a", 0.7401, 0.3864, 0.7081], ["N", "1a", 0.8899, 0.1681, 0.8207], ["H", "1a", 0.0495, 0.606, 0.9161], ["H", "1a", 0.0902, 0.0753, 0.4205], ["H", "1a", 0.0944, 0.6094, 0.6296], ["H", "1a", 0.1194, 0.3262, 0.4548], ["H", "1a", 0.2139, 0.9989, 0.6244], ["H", "1a", 0.3006, 0.7944, 0.1208], ["H", "1a", 0.3373, 0.2456, 0.1449], ["H", "1a", 0.3659, 0.1755, 0.6543], ["H", "1a", 0.4061, 0.4538, 0.4776], ["H", "1a", 0.3677, 0.8376, 0.4222], ["H", "1a", 0.4642, 0.3215, 0.9767], ["H", "1a", 0.4524, 0.8354, 0.8027], ["H", "1a", 0.5089, 0.5515, 0.2216], ["H", "1a", 0.5683, 0.1211, 0.0559], ["H", "1a", 0.6432, 0.5548, 0.5547], ["H", "1a", 0.6685, 0.1896, 0.4848], ["H", "1a", 0.6683, 0.8552, 0.2485], ["H", "1a", 0.7232, 0.631, 0.6578], ["H", "1a", 0.8167, 0.3514, 0.1106], ["H", "1a", 0.8133, 0.0083, 0.7447], ["H", "1a", 0.8329, 0.604, 0.1518], ["H", "1a", 0.877, 0.4086, 0.8391], ["H", "1a", 0.8853, 0.853, 0.5291], ["H", "1a", 0.9891, 0.5919, 0.3221]], "relaxed_in": "r²SCAN+rVV10", "starting_structure": "a measured one from the Crystallography Open Database"}, "values": {"sites": {"Ag": {"Vzz_1e21_V_per_m2": 16.3, "asymmetry": 0.7}, "C1": {"Vzz_1e21_V_per_m2": 3.13, "asymmetry": 0.11}, "C2": {"Vzz_1e21_V_per_m2": 3.12, "asymmetry": 0.09}, "C3": {"Vzz_1e21_V_per_m2": 3.03, "asymmetry": 0.12}, "C4": {"Vzz_1e21_V_per_m2": 2.2, "asymmetry": 0.69}, "C5": {"Vzz_1e21_V_per_m2": 3.19, "asymmetry": 0.05}, "C6": {"Vzz_1e21_V_per_m2": -2.09, "asymmetry": 0.55}, "C7": {"Vzz_1e21_V_per_m2": 3.28, "asymmetry": 0.12}, "C8": {"Vzz_1e21_V_per_m2": 3.32, "asymmetry": 0.1}, "C9": {"Vzz_1e21_V_per_m2": -4.02, "asymmetry": 0.05}, "C10": {"Vzz_1e21_V_per_m2": 3.14, "asymmetry": 0.15}, "C11": {"Vzz_1e21_V_per_m2": 3.32, "asymmetry": 0.04}, "C12": {"Vzz_1e21_V_per_m2": -2.67, "asymmetry": 0.35}, "C13": {"Vzz_1e21_V_per_m2": 2.1, "asymmetry": 0.1}, "C14": {"Vzz_1e21_V_per_m2": 3.22, "asymmetry": 0.03}, "C15": {"Vzz_1e21_V_per_m2": 3.13, "asymmetry": 0.03}, "C16": {"Vzz_1e21_V_per_m2": 3.28, "asymmetry": 0.17}, "C17": {"Vzz_1e21_V_per_m2": 3.08, "asymmetry": 0.1}, "C18": {"Vzz_1e21_V_per_m2": -3.98, "asymmetry": 0.79}, "C19": {"Vzz_1e21_V_per_m2": 2.21, "asymmetry": 0.71}, "C20": {"Vzz_1e21_V_per_m2": -2.74, "asymmetry": 0.45}, "C21": {"Vzz_1e21_V_per_m2": -2.43, "asymmetry": 0.28}, "C22": {"Vzz_1e21_V_per_m2": 3.04, "asymmetry": 0.13}, "C23": {"Vzz_1e21_V_per_m2": 3.28, "asymmetry": 0.04}, "C24": {"Vzz_1e21_V_per_m2": 2.2, "asymmetry": 0.68}, "C25": {"Vzz_1e21_V_per_m2": 3.34, "asymmetry": 0.04}, "P": {"Vzz_1e21_V_per_m2": -8.92, "asymmetry": 0.02}, "O1": {"Vzz_1e21_V_per_m2": 21.5, "asymmetry": 0.93, "isotope": "17O", "quadrupole_coupling_size_MHz": 13.3, "highest_NQR_line_MHz": 3.56}, "O2": {"Vzz_1e21_V_per_m2": 21.5, "asymmetry": 0.91, "isotope": "17O", "quadrupole_coupling_size_MHz": 13.3, "highest_NQR_line_MHz": 3.57}, "O3": {"Vzz_1e21_V_per_m2": 21.7, "asymmetry": 0.82, "isotope": "17O", "quadrupole_coupling_size_MHz": 13.5, "highest_NQR_line_MHz": 3.66}, "N1": {"Vzz_1e21_V_per_m2": -6.02, "asymmetry": 0.26, "Vzz_axis": "at 51° to its shortest bond (to C)", "isotope": "14N", "quadrupole_coupling_size_MHz": 2.97, "highest_NQR_line_MHz": 2.42}, "N2": {"Vzz_1e21_V_per_m2": -7.18, "asymmetry": 0.03, "Vzz_axis": "towards a neighbouring C", "isotope": "14N", "quadrupole_coupling_size_MHz": 3.55, "highest_NQR_line_MHz": 2.69}, "N3": {"Vzz_1e21_V_per_m2": -9.12, "asymmetry": 0.79, "Vzz_axis": "at 33° to its shortest bond (to C)", "isotope": "14N", "quadrupole_coupling_size_MHz": 4.51, "highest_NQR_line_MHz": 4.27}, "N4": {"Vzz_1e21_V_per_m2": -6.64, "asymmetry": 0.5, "Vzz_axis": "at 88° to its shortest bond (to C)", "isotope": "14N", "quadrupole_coupling_size_MHz": 3.28, "highest_NQR_line_MHz": 2.87}, "N5": {"Vzz_1e21_V_per_m2": -0.186, "asymmetry": 0.94, "Vzz_axis": "at 84° to its shortest bond (to O)", "isotope": "14N", "quadrupole_coupling_size_MHz": 0.092, "highest_NQR_line_MHz": 0.091}, "N6": {"Vzz_1e21_V_per_m2": -9.36, "asymmetry": 0.71, "Vzz_axis": "at 32° to its shortest bond (to C)", "isotope": "14N", "quadrupole_coupling_size_MHz": 4.63, "highest_NQR_line_MHz": 4.29}, "N7": {"Vzz_1e21_V_per_m2": -6.56, "asymmetry": 0.45, "Vzz_axis": "at 87° to its shortest bond (to C)", "isotope": "14N", "quadrupole_coupling_size_MHz": 3.24, "highest_NQR_line_MHz": 2.79}, "N8": {"Vzz_1e21_V_per_m2": -6.05, "asymmetry": 0.21, "Vzz_axis": "at 52° to its shortest bond (to C)", "isotope": "14N", "quadrupole_coupling_size_MHz": 2.99, "highest_NQR_line_MHz": 2.4}, "H1": {"Vzz_1e21_V_per_m2": 2.96, "asymmetry": 0.07, "isotope": "2H", "quadrupole_coupling_size_MHz": 0.204, "highest_NQR_line_MHz": 0.157}, "H2": {"Vzz_1e21_V_per_m2": 2.89, "asymmetry": 0.06, "isotope": "2H", "quadrupole_coupling_size_MHz": 0.2, "highest_NQR_line_MHz": 0.153}, "H3": {"Vzz_1e21_V_per_m2": 2.89, "asymmetry": 0.04, "isotope": "2H", "quadrupole_coupling_size_MHz": 0.2, "highest_NQR_line_MHz": 0.152}, "H4": {"Vzz_1e21_V_per_m2": 2.86, "asymmetry": 0.05, "isotope": "2H", "quadrupole_coupling_size_MHz": 0.198, "highest_NQR_line_MHz": 0.151}, "H5": {"Vzz_1e21_V_per_m2": 2.85, "asymmetry": 0.04, "isotope": "2H", "quadrupole_coupling_size_MHz": 0.197, "highest_NQR_line_MHz": 0.15}, "H6": {"Vzz_1e21_V_per_m2": 2.83, "asymmetry": 0.06, "isotope": "2H", "quadrupole_coupling_size_MHz": 0.196, "highest_NQR_line_MHz": 0.15}, "H7": {"Vzz_1e21_V_per_m2": 2.73, "asymmetry": 0.04, "isotope": "2H", "quadrupole_coupling_size_MHz": 0.188, "highest_NQR_line_MHz": 0.143}, "H8": {"Vzz_1e21_V_per_m2": 2.82, "asymmetry": 0.05, "isotope": "2H", "quadrupole_coupling_size_MHz": 0.195, "highest_NQR_line_MHz": 0.149}, "H9": {"Vzz_1e21_V_per_m2": 2.86, "asymmetry": 0.05, "isotope": "2H", "quadrupole_coupling_size_MHz": 0.198, "highest_NQR_line_MHz": 0.151}, "H10": {"Vzz_1e21_V_per_m2": 2.87, "asymmetry": 0.05, "isotope": "2H", "quadrupole_coupling_size_MHz": 0.198, "highest_NQR_line_MHz": 0.151}, "H11": {"Vzz_1e21_V_per_m2": 2.79, "asymmetry": 0.03, "isotope": "2H", "quadrupole_coupling_size_MHz": 0.193, "highest_NQR_line_MHz": 0.146}, "H12": {"Vzz_1e21_V_per_m2": 2.8, "asymmetry": 0.06, "isotope": "2H", "quadrupole_coupling_size_MHz": 0.193, "highest_NQR_line_MHz": 0.148}, "H13": {"Vzz_1e21_V_per_m2": 2.87, "asymmetry": 0.04, "isotope": "2H", "quadrupole_coupling_size_MHz": 0.198, "highest_NQR_line_MHz": 0.151}, "H14": {"Vzz_1e21_V_per_m2": 2.72, "asymmetry": 0.03, "isotope": "2H", "quadrupole_coupling_size_MHz": 0.188, "highest_NQR_line_MHz": 0.142}, "H15": {"Vzz_1e21_V_per_m2": 2.65, "asymmetry": 0.07, "isotope": "2H", "quadrupole_coupling_size_MHz": 0.183, "highest_NQR_line_MHz": 0.14}, "H16": {"Vzz_1e21_V_per_m2": 2.77, "asymmetry": 0.05, "isotope": "2H", "quadrupole_coupling_size_MHz": 0.192, "highest_NQR_line_MHz": 0.146}, "H17": {"Vzz_1e21_V_per_m2": 2.77, "asymmetry": 0.07, "isotope": "2H", "quadrupole_coupling_size_MHz": 0.192, "highest_NQR_line_MHz": 0.147}, "H18": {"Vzz_1e21_V_per_m2": 2.52, "asymmetry": 0.09, "isotope": "2H", "quadrupole_coupling_size_MHz": 0.174, "highest_NQR_line_MHz": 0.135}, "H19": {"Vzz_1e21_V_per_m2": 2.84, "asymmetry": 0.05, "isotope": "2H", "quadrupole_coupling_size_MHz": 0.196, "highest_NQR_line_MHz": 0.149}, "H20": {"Vzz_1e21_V_per_m2": 2.6, "asymmetry": 0.09, "isotope": "2H", "quadrupole_coupling_size_MHz": 0.18, "highest_NQR_line_MHz": 0.139}, "H21": {"Vzz_1e21_V_per_m2": 2.75, "asymmetry": 0.05, "isotope": "2H", "quadrupole_coupling_size_MHz": 0.19, "highest_NQR_line_MHz": 0.145}, "H22": {"Vzz_1e21_V_per_m2": 2.83, "asymmetry": 0.09, "isotope": "2H", "quadrupole_coupling_size_MHz": 0.196, "highest_NQR_line_MHz": 0.151}, "H23": {"Vzz_1e21_V_per_m2": 2.82, "asymmetry": 0.05, "isotope": "2H", "quadrupole_coupling_size_MHz": 0.195, "highest_NQR_line_MHz": 0.149}, "H24": {"Vzz_1e21_V_per_m2": 2.86, "asymmetry": 0.06, "isotope": "2H", "quadrupole_coupling_size_MHz": 0.198, "highest_NQR_line_MHz": 0.151}}}, "ground_state": {"method": "r²SCAN+rVV10", "program": "dft", "energy_above_hull_meV_per_atom": 346, "magnetic_order": "none"}, "notes_on_the_results": {"notes": ["By Löwdin's projections, N2's p orbital along the axis of Vzz holds 1.49 electrons, and the two across it 1.15 each on average; N3's p orbital along the axis of Vzz holds 1.55 electrons, and the two across it 1.11 each on average; N6's p orbital along the axis of Vzz holds 1.54 electrons, and the two across it 1.11 each on average. These counts move charge from anions to cations, so they compare only between sites with like neighbours, and to about 0.03 electron. In our tests such counts followed large changes of a gradient, but not always those of about 10%.", "Where the asymmetry is near 1, Vzz's sign and axis say little.", "The remaining notes are on the crystal's structure and ground state.", "Its volume ends 5% smaller than in the measured structure from which it began. The calculation leaves out thermal and zero-point expansion."]}, "run_times": {"this_property": ["r²SCAN+rVV10 single point with electric field gradients (62 atoms, 80 k-points): 52 s on 16 vCPUs (AMD EPYC).", "r²SCAN+rVV10 single point (62 atoms, 80 k-points): 82 s on 16 vCPUs (AMD EPYC).", "Together these used 36 vCPU-minutes."]}}